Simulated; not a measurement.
{"formula": "In2O3", "crystal": "In2O3", "space_group": "Ia-3", "property": "how much a point defect lowers the lattice thermal conductivity", "of": {"defect": "Zn on In's site", "site": "24d (0.2838, 0, 0.25)", "charge": 3, "unpaired_electrons": 2, "guest's_distance_from_that_site_in_r²SCAN_Å": 0.48, "masses_amu": {"Zn": 65.4, "In": 114.8}, "1e20_per_cm3_as_percent_of_the_atoms": 0.13}, "series": ["Defects on In's site in In2O3, at a charge of +3, as scatterers of heat", "Zn on In's site in In2O3, at each charge, as a scatterer of heat", "Zn on In's site in different crystals, at a charge of +3, as a scatterer of heat"], "method": {"programs": "VASP 6.6.1 for the forces, phono3py 4.13 for three-phonon scattering and the Boltzmann equation, FourPhonon 1.3 for four-phonon scattering, and our own scripts for the sum over the three lowest branches, isotope scattering (by Tamura's formula), relaxations, force constants and T-matrix", "steps": ["The defect's spin and starting structure were taken from a separate search of ours in VASP, among several structures.", "It was relaxed in r²SCAN in supercells of 80 and 160 sites, and from r²SCAN's structure in HSE06 and in PBEsol in 80, each at that method's own lattice constants, in a uniform background charge, with its spin held. Its distances and stretching constants are given for the large supercell in r²SCAN, and for the small one in the other two. ", "In each of those, force constants were calculated for the guest and its first neighbours, and for any far-moved or spin-bearing atoms and their neighbours, by moves of ±0.02 Å, with symmetry used for equivalent atoms. In r²SCAN's small supercell that was done for the nearest 19 atoms, out to about the second neighbours, and every method takes the outer ones' part from there. In r²SCAN's large supercell it was also done for 4 atoms at the ends of the bonds beyond those that the strain weakens most, and every method takes their part from there. HSE06 and PBEsol take the change from the small supercell to the large one from r²SCAN. Further out, to about 9 Å, the change in the force constants comes from the defect's strain and the pure crystal's third-order constants.", "Each phonon's rate of scattering is the T-matrix's, which holds to all orders for one defect in an endless crystal (after Mingo and others, 2010). It's averaged over the defect's orientations, multiplied by the concentration, and added to the phonon's other rates. A rate that is given for a frequency is a weighted mean over the phonons within about 12% of it, each scaled to it as the fourth power (or within about 20% and as the square, for the pure crystal's). So near a sharp resonance it can be far from the rate at that very frequency. Mass and bonds interfere, so their separate parts don't add up to the whole. A resonance here is a frequency at which one scattering channel's phase shift rises through an odd multiple of π/2, where that channel scatters as strongly as it can. It may be sharp or very broad, and is counted only if the shift goes on by at least 0.1π before it falls back. The shifts are found with the crystal's spectrum smoothed over about 0.2% of its highest frequency, so a resonance that needs a sharper feature of that spectrum, such as a flat band's edge, isn't counted. In 200 tests on coarser grids of frequencies and wavevectors, 96% gave the same result within 3%. In the others the lowest resonance moved by up to 60%, or was found on only one grid.", "The pure crystal was relaxed in each method, at 0 K and with no thermal expansion. HSE06's was relaxed in r²SCAN with the hybrid's change in the forces and stress added, as found in a supercell of 80 atoms.", "Its harmonic force constants come from moving each atom by ±0.02 Å, in r²SCAN in a supercell of 160 atoms. HSE06's and PBEsol's are those, plus the method's own difference from r²SCAN in 80 atoms. Each supercell has one k-point, away from Γ, and a cutoff of 420 eV. The dipoles' long-range part has VASP's Born charges in PBEsol, and the electronic permittivity in r²SCAN from our DFT code. It's multiplied by 1.06 in HSE06 and 0.88 in PBEsol, as fitted to their distant force constants.", "Its third- and fourth-order constants were fitted to the forces in small, randomly shaken supercells, in r²SCAN and in PBEsol. HSE06 has no fit of its own. It takes r²SCAN's, with the third order multiplied by 1.03, the ratio of the two methods' cubic forces in one shaken supercell.", "The conductivity is the lattice's alone, with three-phonon, four-phonon and natural isotope scattering, and is a mean over directions unless one is named. Relaxation times were summed over a mesh of 343 wavevectors, except in the three lowest branches, which our own script summed over 6,000 distinct ones that crowd towards Γ. There the three- and four-phonon rates are interpolated, with the three-phonon ones near Γ calculated on meshes two and four times as fine. For longer waves than were calculated, both are taken to fall as the square of the frequency. What the full solution of the Boltzmann equation adds to the relaxation times' result was taken from a mesh of 125 wavevectors, and the tunnelling between branches was added."], "known_error": "This method missed our pass mark against measurements at 300 K. For 11 impurities that give few free carriers, r²SCAN's added thermal resistivity is typically off by a factor of 1.6, either way, where the mark was 1.5. The worst three are off by 2.5 to 3, and the conductivity itself typically by 22%. Of 21 pairs of their samples that differ clearly, 15 are in the right order. A twelfth impurity gave no result. No oxide is in that check. It's much worse for dopants that give free carriers. For five in Si, 3C-SiC and GaN, the measured added resistivity is typically four times r²SCAN's, and can be far more, probably because the carriers' own scattering is left out. So these values aren't those of a crystal with that many free carriers. The change in the force constants is cut off beyond the nearest atoms, in every method alike. Against r²SCAN's own forces for a frozen sound wave, on ten dopants, that put the bonds' part of the scattering off by about 10% in the middle of the acoustic band, and by a typical factor of 1.5 (2.7 at worst) at the lowest frequencies tested, either way. Against published calculations of 12 defects, r²SCAN's added resistivity is within 40% for nine. For three shallow dopants it's about two to four times smaller than theirs, which we haven't explained."}, "results": {"r²SCAN": {"mean_conductivity_at_300_K_without_free_carriers_W_per_m_K": {"pure": 12.9, "1e17 per cm³": 12.8, "1e18 per cm³": 12.5, "1e19 per cm³": 11.0, "1e20 per cm³": 6.99, "1e21 per cm³": 2.7}, "defects_per_cm3_that_lower_it_by": {"a tenth": 5.3e+18, "half": 1.3e+20}, "with_1e20_defects_per_cm3": {"fall_at_300_K_percent": 46, "added_thermal_resistivity_at_300_K_m_K_per_kW": 65, "conductivity_at_300_K_with_part_of_the_scattering_W_per_m_K": {"the change of mass alone": 12.6, "the change of the bonds alone": 6.9}, "other_conductivities_W_per_m_K": {"at 200 K": {"pure": 22.4, "with_defects": 9.11}, "at 400 K": {"pure": 9.29, "with_defects": 5.79}, "at 600 K": {"pure": 6.12, "with_defects": 4.42}, "with boundaries that limit free paths to 20 nm, at 300 K": {"pure": 3.85, "with_defects": 3.15}, "with boundaries that limit free paths to 100 nm, at 300 K": {"pure": 6.41, "with_defects": 4.43}, "with boundaries that limit free paths to 1000 nm, at 300 K": {"pure": 10.1, "with_defects": 5.7}}, "below_which_half_of_the_heat_is_carried_by_relaxation_times_at_300_K": {"frequency_THz": {"pure": 1.6}, "free_path_nm": {"pure": 140}}, "mean_scattering_rates_of_phonons_at_300_K_per_ns": {"0.5 THz": {"by_their_mass_alone": 0.0029, "in_the_pure_crystal": 4.0}, "1 THz": {"by_their_mass_alone": 0.044, "in_the_pure_crystal": 14}, "1.5 THz": {"by_their_mass_alone": 0.22, "in_the_pure_crystal": 30}, "2 THz": {"by_their_mass_alone": 0.72, "in_the_pure_crystal": 52}, "3 THz": {"by_their_mass_alone": 4.2}, "4 THz": {"by_their_mass_alone": 17, "in_the_pure_crystal": 190}}}, "lowest_resonance": {"frequency_THz": 0.91}, "the_guest's_neighbours": [{"to": "2 O", "distance_Å": 1.96, "stretching_constant_eV_per_Å2": 6.7}, {"to": "2 O", "distance_Å": 2.01, "stretching_constant_eV_per_Å2": 4.3}, {"to": "2 O", "distance_Å": 2.32, "stretching_constant_eV_per_Å2": 1.0}], "In's_neighbours_in_the_pure_crystal": [{"to": "2 O", "distance_Å": 2.14, "stretching_constant_eV_per_Å2": 6.1}, {"to": "2 O", "distance_Å": 2.21, "stretching_constant_eV_per_Å2": 3.6}, {"to": "2 O", "distance_Å": 2.23, "stretching_constant_eV_per_Å2": 3.3}], "principal_stiffnesses_against_moving_that_atom_alone_eV_per_Å2": {"Zn": [5.7, 12.8, 17.5], "In in the pure crystal": [12.9, 16.6, 19.3]}}, "HSE06": {"mean_conductivity_at_300_K_without_free_carriers_W_per_m_K": {"pure": 12.3, "1e17 per cm³": 12.3, "1e18 per cm³": 12.2, "1e19 per cm³": 11.4, "1e20 per cm³": 8.12, "1e21 per cm³": 3.87}, "defects_per_cm3_that_lower_it_by": {"a tenth": 1.5e+19, "half": 2.6e+20}, "with_1e20_defects_per_cm3": {"fall_at_300_K_percent": 34, "added_thermal_resistivity_at_300_K_m_K_per_kW": 42, "conductivity_at_300_K_with_part_of_the_scattering_W_per_m_K": {"the change of mass alone": 12.1, "the change of the bonds alone": 8.02}, "other_conductivities_W_per_m_K": {"at 200 K": {"pure": 21.1, "with_defects": 11.3}, "at 400 K": {"pure": 8.93, "with_defects": 6.54}, "at 600 K": {"pure": 5.99, "with_defects": 4.88}, "with boundaries that limit free paths to 20 nm, at 300 K": {"pure": 3.85, "with_defects": 3.14}, "with boundaries that limit free paths to 100 nm, at 300 K": {"pure": 6.29, "with_defects": 4.44}, "with boundaries that limit free paths to 1000 nm, at 300 K": {"pure": 9.77, "with_defects": 6.24}}, "below_which_half_of_the_heat_is_carried_by_relaxation_times_at_300_K": {"frequency_THz": {"pure": 1.6}, "free_path_nm": {"pure": 130}}, "mean_scattering_rates_of_phonons_at_300_K_per_ns": {"0.5 THz": {"by_their_mass_alone": 0.0027, "in_the_pure_crystal": 4.2}, "1 THz": {"by_their_mass_alone": 0.042, "in_the_pure_crystal": 14}, "1.5 THz": {"by_their_mass_alone": 0.21, "in_the_pure_crystal": 32}, "2 THz": {"by_their_mass_alone": 0.67, "in_the_pure_crystal": 55}, "3 THz": {"by_their_mass_alone": 4.1}, "4 THz": {"by_their_mass_alone": 18, "in_the_pure_crystal": 210}}}, "lowest_resonance": {"frequency_THz": 1.7}, "the_guest's_neighbours": [{"to": "2 O", "distance_Å": 1.94, "stretching_constant_eV_per_Å2": 7.6}, {"to": "2 O", "distance_Å": 2.0, "stretching_constant_eV_per_Å2": 5.0}, {"to": "2 O", "distance_Å": 2.37, "stretching_constant_eV_per_Å2": 0.6}], "In's_neighbours_in_the_pure_crystal": [{"to": "2 O", "distance_Å": 2.13, "stretching_constant_eV_per_Å2": 5.9}, {"to": "2 O", "distance_Å": 2.21, "stretching_constant_eV_per_Å2": 3.4}, {"to": "2 O", "distance_Å": 2.22, "stretching_constant_eV_per_Å2": 3.3}], "principal_stiffnesses_against_moving_that_atom_alone_eV_per_Å2": {"Zn": [6.3, 13.1, 18.8], "In in the pure crystal": [12.9, 16.7, 19.6]}}, "PBEsol": {"no_result": "Relaxed in PBEsol, in the small supercell, its highest filled level lies only 0.08 eV below the lowest empty one of that spin. Its vibrations would then mix those levels, which force constants don't describe."}}, "structure": {"host": {"cell_in_Å": {"r²SCAN": {"a": 10.176}, "HSE06": {"a": 10.151}, "PBEsol": {"a": 10.17}}, "sites_in_r²SCAN": [["In", "8a", 0.0, 0.0, 0.0], ["In", "24d", 0.2838, 0.0, 0.25], ["O", "48e", 0.0954, 0.1402, 0.6321]], "starting_structure": "a measured one from the Crystallography Open Database"}, "the_guest's_place_in_r²SCAN_as_fractions_of_the_cell": [0.331, 0.0, 0.25], "nearby_atoms_in_r²SCAN_in_Å_from_the_guest_with_x_along_a_and_y_in_the_plane_of_a_and_b": [["Zn", 0.0, 0.0, 0.0], ["O", 0.62, -1.42, -1.2], ["O", 0.62, 1.42, 1.2], ["O", 0.29, 1.28, -1.51], ["O", 0.29, -1.28, 1.51], ["O", -2.22, 0.47, 0.5], ["O", -2.22, -0.47, -0.5], ["In", 1.72, 2.55, -0.36], ["In", 1.72, -2.55, 0.36], ["In", 1.73, 0.01, -2.58], ["In", 1.73, -0.01, 2.58], ["O", 3.04, 0.96, -1.11], ["O", 3.04, -0.96, 1.11], ["In", -0.78, 2.26, 2.63], ["In", -0.77, -2.26, -2.63]]}, "notes": {"on all the methods": ["These values are for this defect alone, spread at random, with no clusters or precipitates. The higher concentrations may be far more than the crystal can dissolve.", "A charged defect comes with free carriers or with other defects that balance its charge, and their own scattering is left out, as is any heat that carriers conduct. For a shallow dopant, the free carriers can scatter more than the dopant does.", "The charge's pull on the ions is included only within the supercell. In 16 tests in r²SCAN, carrying it on to 11 Å by Coulomb's law typically raised the added resistivity by about 10% (from −4 to +21%), so it's probably a little low here, unless other charges screen that pull. The rates at the lowest frequencies typically rose by half, and at most nearly threefold, while some others fell. In 56 more tests it moved the lowest resonance by over 10% in about a tenth, and at most by a factor of two.", "Scattering by the defect's spin, or by its hopping between equivalent distortions, is left out.", "Spin–orbit coupling is left out.", "In r²SCAN, the added resistivity at 1e20 per cm³ changes by 3% without the finest mesh of wavevectors, by relaxation times, and by 2% if the second neighbours' own force constants come from the strain alone.", "The pure crystal's own force constants and scattering rates were calculated once beforehand, in 3,267 core-hours, which the runs below leave out.", "VASP prints its BRMIX warning once in a charged cell's first, rough run, since that starts from neutral atoms' density. That one is harmless."], "on r²SCAN": ["Harmonic force constants describe that poorly, so these values are rough.", "Its highest filled level lies only 0.14 eV below the lowest empty one of that spin. The force constants are sensitive to that gap, and phonons may also scatter by exciting the electrons, which is left out."], "on HSE06": ["Harmonic force constants describe that poorly, so these values are rough."]}, "run_times": ["r²SCAN relaxation in VASP, 4 runs (80 to 160 atoms): 1,042 to 22,835 s each on 32 vCPUs (AMD EPYC, Intel Xeon).", "r²SCAN force constants in VASP, 14 runs (80 to 160 atoms): 1,336 to 9,357 s each on 32 vCPUs (AMD EPYC, Intel Xeon).", "the change in the force constants, and the supercell's stability, 4 runs: 2 to 3 s each on 4 vCPUs (AMD EPYC).", "the change in the force constants, matched between the supercells, 2 runs: 2 s each on 4 vCPUs (AMD EPYC).", "the T-matrix, and the Boltzmann equation in phono3py, 2 runs: 295 to 354 s each on 16 vCPUs (AMD EPYC, Intel Xeon).", "the scattering's phase shifts, for any resonances, 2 runs: 69 to 70 s each on 16 vCPUs (AMD EPYC).", "HSE06 relaxation in VASP, 2 runs (80 atoms): 796 to 2,227 s each on 32 vCPUs (AMD EPYC, Intel Xeon).", "HSE06 single point, with the orbitals' phases, in VASP (80 atoms): 744 s on 32 vCPUs (AMD EPYC).", "HSE06 force constants in VASP, 7 runs (80 atoms): 2,752 to 6,822 s each on 32 vCPUs (AMD EPYC, Intel Xeon).", "PBEsol relaxation in VASP (80 atoms): 1,076 s on 16 vCPUs (Intel Xeon)."]}